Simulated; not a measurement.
{"step": "HCl* → Cl* + H*", "covered_by": "C*, 13 in the cell, or 9.3 a nm²", "face": "Al₃Ta(110)", "about": "Part of a network of reactions for the thermal atomic layer deposition of Al3Ta on itself. The slab was cut from the crystal at rev-vdW-DF2's lattice (a = 3.846, c = 8.550 Å), and is 8.1 Å thick, with its lowest 57% of atoms held and Al outermost. In rev-vdW-DF2 it had the lowest surface energy of 23 endings of 9 low-index faces that aren't polar, each in its smallest cell, at chemical potentials midway between those of the film's equilibria with its two neighbouring solids. In rev-vdW-DF2's tests of this slab with Cl, CO and an adatom, a finer k-mesh than the energies' moved an energy of adsorption by up to 0.01 eV (0.7%), a wider cell (where the site was the same) by 0.01 eV (0.6%), and more held layers by 0.04 eV (2.3%), where the percentages are of those energies' mean size.", "method": "Plane-wave PAW DFT in our DFT code. rev-vdW-DF2 made the structures and vibrations, from starts that learned potentials proposed, and r²SCAN+rVV10, optB88-vdW and RPBE are single points on those structures. optB88-vdW is close kin to rev-vdW-DF2, so their agreement shows little. RPBE has no dispersion, so it binds large fragments too weakly, to the slab and to each other. A star marks what is adsorbed. Energies are electronic, with no zero-point energy unless they say so. PET-MAD ran with D3 dispersion. The slab is Al66Ta18, with its lowest 48 atoms held, in a cell of 1.40 nm² by 25 Å, with a dipole correction. Its k-mesh is 2×2 shifted for structures and 3×3 for energies, which are extrapolated from a Gaussian smearing of 0.2 eV. Each energy had a search for lower electronic states. rev-vdW-DF2's also tested for a magnet, and the other methods have spin only where it found one. In a bond or a structure the slab's atoms are marked (s) and the layer's (l), and z is from the slab's highest atom under the layer alone. Atoms count as bonded within 1.22 times the sum of their covalent radii plus 0.1 Å, and hollows of different stacking aren't told apart. Wavenumbers are with the slab held still, so by the reduced mass the stretch of a bond to one of its atoms is too low, by up to about half where that atom is much the lighter. The layer is held still too, so the stretch of a heavy atom's bond to one of its light atoms can be several times too low. The layer's copies are spectators, and whatever the equation names is added to them. Every structure has that same count, which stay whole on the slab but are arranged anew, and its energy is taken against the layer alone, as its own search arranged it, which needn't be the lowest way. What is added can squeeze the spectators into the rest of a small cell, which can cost more than on a wide face at this coverage. Only a metal atom that is added, bare or in a complex, may bond to spectators, and not if one of its ligands is their like. Any other bond to one counts as another species, and so as another step. Whether such a layer would form, or last at a process's temperature, isn't tested here. Each reactant and product is at its lowest found, in a cell of its own with the whole layer.", "the_layer_alone_in_rev-vdW-DF2": {"copies_by_their_bonds": {"C to 4 Al and 1 Ta": 7, "C to 3 Al and 1 Ta": 4, "C to 5 Al and 2 Ta": 1, "C to 4 Al and 2 Ta": 1}, "copies_under_a_slab_atom": 6, "it_rebuilds_the_face": "It moves atoms of the slab by up to about 1.7 Å."}, "search": "The learned potential PET-MAD began 18 scans and 40 guesses with the bonds half made, tried tops in 112 further arrangements of the spectators, and refined the lowest. Another search began from a low pose of HCl* that DFT had relaxed. DFT tried only the lowest few paths, and a lower one may exist. Moves between sites, of the spectators too, are taken to be faster than the step.", "known_errors": ["Against 15 barriers of small molecules on Ru, Rh, Ir and NiAl, derived from measurements (three are those of functionals that match molecular beams, one of them RPBE), the mean absolute error was 0.41 eV (46% of the mean size) in rev-vdW-DF2, 0.50 (55%) in r²SCAN+rVV10, 0.35 (39%) in optB88-vdW and 0.16 (18%) in RPBE. On average rev-vdW-DF2 put the 7 from the gas 0.56 eV (77%) too low, the 5 splittings on the surface 0.29 eV (31%) too low and the 3 recombinations 0.28 eV (22%) too high. In rev-vdW-DF2, 29 differences between them of over 0.2 eV (0.87 on average) were 58% off, and 86% had the right sign. So rev-vdW-DF2 missed our pass mark (0.2 eV and 25%, with differences under 50% off and 85% right in sign). RPBE met it. Trends between faces are barely tested. No measured case had a halogen, a precursor or a large ligand, or was on Mo or a silicide.", "That check is of clean faces. Among spectators only two values were checked, water's binding among O on Ru and CO's barrier to burning among O on Rh (with 0.44 of a layer, against the measured 0.5), and the mean absolute error was 0.18 eV (20% of the mean size) in rev-vdW-DF2, 0.33 (37%) in r²SCAN+rVV10, 0.18 (21%) in optB88-vdW and 0.27 (30%) in RPBE. These are too few for a pass.", "A lower arrangement may exist. A fragment that is no step's reactant has seldom had such a start.", "Of 161 random states and tops on covered faces, a search twice as long from another seed found one lower by over 0.1 eV for 29 (18%), by 1.12 eV at most, and only a higher one for 25. It found one for 1 of the 2 that had none.", "In 14 random cases with no spin in the narrower cells, VASP's r²SCAN+rVV10 gave the saddles' heights over their two ends within 0.008 eV of this program's on average (1.0% of their mean size), and 0.04 eV at worst."], "outcome": "The top is a saddle that was converged on DFT's forces, with a negative curvature along its mode. DFT relaxations from its two sides gave the structures before and after it. Those could stop at 0.05 eV/Å, so either may be a shelf and no true minimum.", "top_above_the_reactants_eV": {"covered": {"r²SCAN+rVV10": 0.33, "RPBE": 0.51}, "clean": {"rev-vdW-DF2": 0.15, "r²SCAN+rVV10": 0.16, "optB88-vdW": 0.18, "RPBE": 0.25}}, "top_above_the_free_molecule_eV": {"covered": {"r²SCAN+rVV10": -0.12, "optB88-vdW": 0.06, "RPBE": 0.47, "signs": "differ"}, "clean": {"rev-vdW-DF2": -0.13, "r²SCAN+rVV10": -0.12, "optB88-vdW": -0.12, "RPBE": 0.2}}, "top_above_the_products_eV": {"covered": {"r²SCAN+rVV10": 3.35, "optB88-vdW": 3.25, "RPBE": 3.11}, "clean": {"rev-vdW-DF2": 1.43, "r²SCAN+rVV10": 1.48, "optB88-vdW": 1.52, "RPBE": 1.4}}, "reaction_energy_eV": {"covered": {"r²SCAN+rVV10": -3.02, "optB88-vdW": -2.75, "RPBE": -2.6, "signs": "agree"}, "clean": {"rev-vdW-DF2": -1.28, "r²SCAN+rVV10": -1.33, "optB88-vdW": -1.34, "RPBE": -1.14}}, "rise_of_the_top_from_the_clean_face_eV": {"r²SCAN+rVV10": 0.0, "optB88-vdW": 0.18, "RPBE": 0.27, "signs": "too near zero to tell"}, "rates": {"about": "By transition-state theory, at kT/h over the highest in free energy of the top and the two sides, with no tunnelling, diffusion or count of equivalent paths. Where two fragments meet, a constant is per site, and is to be multiplied by both coverages. The adsorbate's atoms vibrate harmonically on a rigid slab, with imaginary modes and those under 50 cm⁻¹ raised to that, which understates the entropy of what is loosely bound. They leave out the layer's own vibrations and the entropy of its arrangements.", "°C": [200, 300, 400], "forward": {"rev-vdW-DF2_zero_point_change_to_the_top_eV": -0.06, "rev-vdW-DF2_prefactor_over_the_top_at_300_°C_per_s": "1.2e+12", "log10_rate_constant_per_s": {"rev-vdW-DF2": [7.4, 8.2, 8.8], "r²SCAN+rVV10": [9.3, 9.8, 10.1], "optB88-vdW": [7.4, 8.2, 8.8], "RPBE": [7.3, 8.2, 8.8], "range": [2.0, 1.6, 1.3], "range_without_RPBE": [1.9, 1.6, 1.3]}}, "backward": {"rev-vdW-DF2_zero_point_change_to_the_top_eV": -0.06, "rev-vdW-DF2_prefactor_over_the_top_at_300_°C_per_s": "1.4e+13", "log10_rate_constant_per_s": {"rev-vdW-DF2": [-20.6, -14.6, -10.5], "r²SCAN+rVV10": [-21.9, -15.8, -11.4], "optB88-vdW": [-20.9, -14.9, -10.7], "RPBE": [-19.3, -13.6, -9.6], "range": [2.6, 2.2, 1.8], "range_without_RPBE": [1.3, 1.2, 0.9]}}, "from_the_gas": {"about": "Of an ideal gas that is trapped at every collision, and then either leaves or takes this step, on 15 sites a nm². It assumes a free way to where the path begins, which may be a ready hole in the layer, so the real chance may be orders of magnitude lower.", "collisions_per_site_and_s_at_10_Pa": [13000.0, 12000.0, 11000.0], "log10_chance_per_collision_if_the_way_in_is_free": {"rev-vdW-DF2": [-3.0, -2.8, -2.7], "r²SCAN+rVV10": [-0.8, -1.0, -1.2], "optB88-vdW": [-2.7, -2.6, -2.5], "RPBE": [-7.1, -6.2, -5.6], "range": [6.3, 5.2, 4.4], "range_without_RPBE": [2.2, 1.8, 1.5]}}}, "in_rev-vdW-DF2": {"apart": {"HCl*": "no bond to the slab", "Cl*": "Cl to 2 Al", "H*": "H to 2 Al"}, "along_the_path": {"before": {"eV_against_the_top_on_the_structures_mesh": -0.01, "parting_Cl1–H2_Å": 1.36, "bonded": "Cl to 1 Al"}, "top": {"eV_against_the_top_on_the_structures_mesh": 0.0, "parting_Cl1–H2_Å": 1.46, "bonded": "Cl to 1 Al"}, "after": {"eV_against_the_top_on_the_structures_mesh": -1.92, "parting_Cl1–H2_Å": 3.7, "bonded": "Cl to 1 Al; H to 2 Al"}}, "at_the_top": {"bonds_to_the_slab_Å": {"Cl1–Al(s)": [2.6]}, "own_bonds_Å": {"Cl1–H2": 1.46}, "bader_charge_e": "not given, as its basins were doubtful", "work_function_eV": {"the_layer_alone": 3.86, "with_it": 3.92}, "wavenumbers_cm-1": "83i 45 104 542 610 935", "to_the_nearest_spectators_Å": ["H2–C(l) 3.55", "Cl1–C(l) 3.62", "Cl1–C(l) 3.98"], "structure_Å": "Cl1 0.00 0.00 1.04; H2 0.15 -1.39 0.62; Al(s) 0.57 1.01 -1.29; C(l) -1.59 -2.90 -2.09; C(l) -1.19 1.94 -1.78; C(l) 1.55 2.76 -1.38"}}, "doubts": ["The barrier to getting through the layer from the gas has no estimate here, and may be what limits this step.", "Some of these results are doubtful; see the notes after them."], "notes_on_the_results": {"doubts": ["HCl*, with the layer, moves an atom of the slab by about 1.7 Å, so it doesn't simply lie on the face as that was cut.", "In rev-vdW-DF2 2 of 4 starts of HCl* didn't stay as they were. The lowest of those became Cl* + H*, 2.58 eV below the given state, which may be short-lived.", "Cl*, with the layer, moves an atom of the slab by about 1.72 Å, so it doesn't simply lie on the face as that was cut.", "H*, with the layer, moves an atom of the slab by about 1.74 Å, so it doesn't simply lie on the face as that was cut.", "The top, with the layer, moves an atom of the slab by about 1.57 Å, so it doesn't simply lie on the face as that was cut."]}, "run_times": ["a search for a fragment's layers with the learned potential PET-MAD (102 atoms): 2,537 s on 16 vCPUs (AMD EPYC).", "anneals by molecular dynamics, and relaxations with a learned potential, and not DFT (97 atoms): 112 s on one shared H100.", "relaxations with a learned potential, and not DFT (97 atoms): 2 s on one shared H100.", "rev-vdW-DF2 relaxation of a slab in our DFT code, 5 runs (97 atoms): 92 to 288 s each on 16 vCPUs (AMD EPYC, Intel Xeon).", "rev-vdW-DF2 single point on a slab in our DFT code, with a search for lower electronic states, 4 runs (97 to 99 atoms): 45 to 272 s each on 16 vCPUs (AMD EPYC, Intel Xeon).", "a search for a fragment's poses with the learned potential PET-MAD (86 atoms): 95 s on 16 vCPUs (AMD EPYC).", "a search for a step's saddles with the learned potential PET-MAD, 3 runs (86 to 99 atoms): 1,273 to 2,360 s each on 16 vCPUs (AMD EPYC, Intel Xeon).", "a search for a fragment's poses among spectators with the learned potential PET-MAD (99 atoms): 1,041 s on 16 vCPUs (Intel Xeon).", "rev-vdW-DF2 search for a saddle and its ends in our DFT code, with the learned potential PET-MAD choosing the steps, 2 runs (99 atoms): 1,139 to 2,339 s each on 16 vCPUs (Intel Xeon).", "r²SCAN+rVV10 single point on a slab in our DFT code, with a search for lower electronic states, 2 runs (97 to 99 atoms): 309 to 313 s each on 16 vCPUs (Intel Xeon).", "optB88-vdW single point on a slab in our DFT code, with a search for lower electronic states, 2 runs (97 to 99 atoms): 51 to 76 s each on 16 vCPUs (Intel Xeon).", "RPBE single point on a slab in our DFT code, with a search for lower electronic states, 2 runs (97 to 99 atoms): 43 to 129 s each on 16 vCPUs (AMD EPYC, Intel Xeon).", "rev-vdW-DF2 force constants of an adsorbate by finite differences in our DFT code (99 atoms): 748 s on 16 vCPUs (Intel Xeon)."]}